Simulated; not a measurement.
{"formula": "In2SnTe", "space_group": "I-42d", "property": "surface energy and band edges", "of": {"face": "(0 0 1)", "terminations": ["2 In, with SnTe at 1.66 Å beneath it as cut", "SnTe, with 2 In at 1.66 Å beneath it as cut"]}, "method": {"name": "r²SCAN+rVV10 on a slab", "program": "dft"}, "notes": ["The cut breaks 4.6 In–Sn (2.78 Å) and 4.6 In–Te (2.93 Å) bonds per nm², for the two new faces together.", "The slab's two sides differ, so its energy and stress are their means, and any pair of numbers is in the order of the terminations.", "The slab is bare and stoichiometric. A learned potential (PET-OMat) chose its cut.", "The values leave out spin–orbit coupling.", "The remaining notes are on the crystal's structure and ground state.", "With spin–orbit coupling a gap in r²SCAN+rVV10 is usually too narrow, so it needn't be nearer the real one than the gap without."], "caution": "Some of these results are doubtful; see the notes after them.", "structure": {"cell": {"a": 6.566, "c": 13.315}, "sites": [["In", "8d", 0.2298, 0.25, 0.125], ["Sn", "4a", 0, 0, 0], ["Te", "4b", 0, 0, 0.5]], "relaxed_in": "r²SCAN+rVV10", "starting_structure": "a calculated one from the Alexandria database", "slab": {"atoms": 48, "thickness_A": 20.0, "surface_cell": {"a": 6.57, "b": 13.13, "gamma": 90.0}}}, "values": {"mean_surface_energy_J_per_m2": null, "ionisation_energy_eV": null, "electron_affinity_eV": null}, "ground_state": {"method": "r²SCAN+rVV10", "program": "dft", "energy_above_hull_meV_per_atom": 21, "magnetic_order": "none"}, "notes_on_the_results": {"notes": ["As cut, the slab seems to have an electric field inside, from a polar cut or from charge that passes between its sides, and it wasn't relaxed. Another termination of this face needn't have one. Such a field tilts a slab's levels, and makes its energy depend on its thickness. So its figures are unreliable, and none is given as a value.", "The remaining notes are on the crystal's structure and ground state.", "In r²SCAN+rVV10, a gap as narrow as this crystal's is often half the real one, or less."], "on_the_method": {"known_error": "None applies, since it gives no value."}}, "run_times": {"this_property": ["The learned potential PET-OMat, first guess at the structure, which DFT may not use (8 atoms): 10 s on 4 vCPUs (AMD EPYC).", "The learned potential PET-OMat, screening and relaxations of candidate slabs, 3 runs (at most 128 atoms): from 51 s (1 face) to 3.9 min (13 faces) on 16 vCPUs, summing to 5.7 min.", "r²SCAN+rVV10 relaxation in a fixed cell (24 atoms, 9 k-points, cell with vacuum, 6 steps): 84 s on 4 vCPUs (Intel Xeon 6975P-C).", "r²SCAN+rVV10 relaxation in a fixed cell (40 atoms, 9 k-points, cell with vacuum, 6 steps): 5 s on one H100 GPU.", "r²SCAN+rVV10 single point, 5 runs: from 19 s (8 atoms, 128 k-points) to 6.2 min (48 atoms, 15 k-points, cell with vacuum) on 4 vCPUs, summing to 10 min.", "r²SCAN+rVV10 single point, 2 runs (cell with vacuum): 4 s (40 atoms, 16 k-points) and 7 s (48 atoms, 45 k-points) on one H100 GPU.", "r²SCAN+rVV10 single point (16 atoms, 450 k-points): 71 s on 16 vCPUs (AMD EPYC).", "r²SCAN+rVV10 single point with band energies (40 atoms, 16 k-points, bands at 20 k-points, cell with vacuum): 6 s on one H100 GPU.", "r²SCAN+rVV10 single point with band energies (8 atoms, 75 k-points, bands at 1 k-point): 11 s on 4 vCPUs (Intel Xeon Platinum 8259CL).", "HSE06 single point with band energies (8 atoms, 75 k-points, bands at 1 k-point): 26 s on 16 vCPUs (Intel Xeon).", "HSE06 single point with band energies, 2 runs (8 atoms, 75 k-points, bands at 3 k-points): 62 to 74 s each on 16 vCPUs (Intel Xeon).", "r²SCAN+rVV10 single point, 4 runs: from 33 s (16 atoms, 9 k-points, cell with vacuum) to 57 s (16 atoms, 60 k-points) on 4 vCPUs (Intel Xeon), summing to 2.9 min.", "r²SCAN+rVV10 single point, 15 runs: from 20 s (16 atoms, 72 k-points) to 9.6 min (64 atoms, 35 k-points, cell with vacuum) on 16 vCPUs, summing to 35 min.", "HSE06 single point, 4 runs (cell with vacuum): from 72 s (16 atoms, 9 k-points) to 16 min (48 atoms, 6 k-points) on 16 vCPUs (Intel Xeon), summing to 24 min.", "r²SCAN+rVV10 relaxation in a fixed cell, 6 runs (cell with vacuum): from 63 s (16 atoms, 16 k-points, 8 steps) to 4.4 min (48 atoms, 6 k-points, 12 steps) on 16 vCPUs, summing to 15 min.", "r²SCAN+rVV10 single point with band energies, 3 runs (cell with vacuum): from 96 s (24 atoms, 25 k-points, bands at 16 k-points) to 12 min (64 atoms, 12 k-points, bands at 17 k-points) on 16 vCPUs (Intel Xeon), summing to 21 min.", "Together these used 29 vCPU-hours and 23 s of an H100.", "These runs were for 6 cuts of its faces together."]}}